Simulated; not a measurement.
{"film": "amorphous In–Ga–Zn oxide (In:Ga:Zn = 3:1:1)", "defect": "one added H", "method": "Plane-wave PAW DFT in VASP 6.6.1, with the potentials In_d, Ga_d_GW, Zn, O and H, at 450 eV, in a periodic amorphous cell of about 72 metal atoms, made self-consistent at the one k-point (¼, ¼, ¼). Each run begins with a rough one in PBEsol, which in a charged cell gives a BRMIX warning, as it starts from neutral atoms. Every run is a single point at a structure that r²SCAN relaxed in our DFT code, in a cell that a learned potential had quenched. A defect's structure is a minimum from a search about one site. It needn't be the lowest there, nor its charge the stable one. The cell has one defect for about 100 O, and a uniform background cancels any charge. Its O are matched to the perfect film's by the least movement, which also names any vacant site, and a distance from the defect is from the nearest of that site and its H. r²SCAN and LAK are meta-GGAs, and HSE06 is a screened hybrid. A shift is a core electron's binding energy, as XPS sees it, less its element's mean in the perfect cell. An initial-state shift has no hole, and is that of the depth of r²SCAN's 1s level, for the metals too. A shift with the hole comes from the cost in total energy of taking an electron from one atom's O 1s, In 3d, Ga 2p or Zn 2p shell and out of the cell, while the valence electrons relax, without spin, and the atoms and the other core electrons are held. That cost less the 1s level's depth is set against its mean over eight O, or two atoms of that metal, drawn at random from the perfect cell, and the difference is added to the initial-state shift. A defect's cell is aligned with the perfect one on the levels of the half of the atoms that lie furthest from the defect. The atoms described are any hydroxyl's O, the nearest metal to any H on metal and, where electrons are trapped, the nearby metal or pair of metals whose spheres gain most s electrons in r²SCAN. Beside an H, those must also match the metals that hold the electrons in our DFT code. If that leaves no O or no metal, the most changed one is added, which is that within 4 Å whose 1s level the defect moves most, up or down. In, Ga and Zn count as bonded to O within 2.65, 2.35 and 2.5 Å, and to H within 2.45, 2.2 and 2.25, and H to O within 1.3.", "film's_making": "The film is modelled by 8 cubic, periodic and stoichiometric cells of 168 atoms, with no surface and no hydrogen of their own. A learned potential cooled each from a melt, at 10 K/ps from 1,900 to 700 K, at no pressure. r²SCAN relaxed the cells to zero pressure, though a cube keeps a shear stress of about 1 GPa, and aged them: it put a vacancy (neutral, and +2) or a proton at each O, or a hydride beside each metal atom, relaxed, undid that and relaxed again, and kept any form that was over 0.04 eV lower with no O–O or metal–metal bond. A wider search can still find lower ones. A sputtered or ALD film isn't made so, and its structure may differ.", "known_errors": "An initial-state shift can have the wrong sign beside a defect: in our first 450 or so defects, r²SCAN's hole added 0.4 to 1.0 eV at a hydroxyl, and took 0.3 to 1.0 eV from a metal with trapped electrons, 0.2 ± 0.1 from a hydride's metal and 0.1 ± 0.2 from an O beside a vacancy. Beside a charged defect that was alone, with no free carriers, the shifts would be roughly 0.2 eV higher for each positive charge and lower for each negative one, which can be 100% of them, and that isn't added. The few drawn atoms leave the zero of the shifts with a hole unsure by about 0.04 eV, or 8% of a shift of 0.5 eV. In five defects' cells, a cutoff of 600 eV or four k-points moved r²SCAN's shifts by at most 0.01 eV, or 2% of their mean size. Between gases, such shifts were within about 5% of those of PySCF with all electrons, though each metal had only two or three gases. No larger cell was tried, and no second code has repeated a film.", "lab_check": "Against hydroxyls' measured O 1s shifts in eight crystalline hydroxides and oxyhydroxides, r²SCAN's were 14% (0.16 eV) off on average, mostly too small, which passes our bar of 25%. LAK's and HSE06's were 12% off. In amorphous InGaZnO₄, ZnGa₂O₄ and ZnAl₂O₄, seven separations of O 1s from a metal's line, less the same in that metal's own oxide, were 92% (0.23 eV) off in r²SCAN, which misses that bar, though the sources themselves scatter by 0.1 to 0.3 eV. The shifts of metal–metal bonds in GaSe and InSe had the right sign and were 33% too small, but are too few for a test. No shift at a vacancy or a hydride was checked.", "series": "XPS shifts: added H atoms in amorphous In–Ga–Zn oxide (In:Ga:Zn = 3:1:1)", "cell": {"name": "cell 3, site 154", "atoms_with_no_defect": "In42 Ga14 Zn14 O98", "side_Å": 13.0, "film's_density_g/cm³": 6.27}, "charge": "+1", "hydrogen_is": "a hydroxyl", "atoms_within_4_Å_of_the_defect_or_described_below,_by_their_numbers_in_this_cell,_xyz_in_Å": "H 168: 0.00 0.00 0.00; O 120: -0.80 0.54 0.09; In 24: -1.59 0.36 -2.02; In 13: 0.14 2.37 1.08; O 79: 1.15 1.19 2.42; O 90: 0.28 0.96 -2.77; O 85: 1.33 -1.81 -1.91; O 127: 1.80 2.41 -0.38; In 28: -2.61 -0.99 1.21; Ga 43: 0.33 -0.22 3.21; O 150: 1.13 -1.71 2.53; O 154: -3.01 -0.95 -0.84; O 119: -1.58 -2.91 0.76; O 80: -1.45 -0.67 3.04; O 75: -1.25 -1.81 -2.99; In 3: 1.55 -0.48 -3.42; Zn 63: 2.67 -2.61 -0.85; In 31: -2.20 -2.88 -1.42; O 142: -1.58 2.68 2.34; O 112: 3.77 0.47 0.95; O 74: -0.41 3.89 -0.24", "atoms": [{"line": "O 1s of atom 120", "is": "a hydroxyl's O", "neighbours_(and_how_many_O_each_metal_has)": "In at 2.27 Å (6 O), In at 2.28 Å (6 O), In at 2.62 Å (6 O); H at 0.972 Å", "from_the_defect_Å": 0.97, "in_the_perfect_film": "In at 2.08 Å (5 O), In at 2.11 Å (6 O), In at 2.16 Å (5 O)", "moved_from_there_Å": 0.25, "initial-state_shift_in_r²SCAN_eV": 1.01, "of_which_the_change_from_the_perfect_film_eV": 1.39, "shift_with_the_hole_eV": {"r²SCAN": 1.74, "LAK": 1.9, "HSE06": 1.75}}, {"line": "In 3d of atom 28", "is": "the most changed metal within 4 Å", "neighbours": "O at 2.09, 2.10, 2.19, 2.22, 2.32 and 2.62 Å; nearest metal Zn at 2.98 Å", "from_the_defect_Å": 3.04, "in_the_perfect_film": "O at 2.09, 2.13, 2.16, 2.20 and 2.25 Å; nearest metal Zn at 2.94 Å", "moved_from_there_Å": 0.36, "initial-state_shift_in_r²SCAN_eV": 0.42, "of_which_the_change_from_the_perfect_film_eV": 0.29, "shift_with_the_hole_eV": {"r²SCAN": 0.41, "LAK": 0.41, "HSE06": 0.43}}], "other_atoms_within_4_Å": {"columns": "the atom (and its neighbours), its distance from the defect in Å, its initial-state shift in r²SCAN, and the change in that from the perfect film, in eV", "rows": ["In 24 (6 O) 2.60 0.31 0.28", "In 13 (6 O, was 5 O) 2.61 0.12 0.21", "O 79 (In2Ga) 2.93 0.15 0.01", "O 90 (In3) 2.94 -0.38 0.06", "O 85 (InZn2) 2.95 -0.42 0.17", "O 127 (InGa2) 3.03 0.24 0.05", "Ga 43 (4 O) 3.24 0.07 0.02", "O 150 (Ga2Zn) 3.25 0.24 -0.05", "O 154 (In4) 3.26 0.07 0.28", "O 119 (In3Zn) 3.40 0.40 0.03", "O 80 (InGaZn) 3.44 0.38 0.00", "O 75 (In3Zn) 3.72 -0.03 0.02", "In 3 (4 O) 3.79 -0.10 0.03", "Zn 63 (4 O) 3.83 -0.30 0.14", "In 31 (6 O) 3.89 0.21 0.10", "O 142 (In3Zn) 3.90 0.38 0.15", "O 112 (In2Ga) 3.92 0.01 0.13", "O 74 (In2GaZn) 3.92 0.19 0.02"]}, "initial-state_shifts_in_r²SCAN_of_the_cell's_97_O_other_than_a_hydroxyl's": {"mean_change_from_the_perfect_film_of_the_12_within_4_Å_eV": 0.07, "greatest_eV": {"here": 0.95, "at_the_same_sites_in_the_perfect_film": 0.94}, "number_over_+0.8_eV": {"here": 2, "at_the_same_sites_in_the_perfect_film": 3}}, "rough_addition_to_the_shifts_beside_the_defect_if_it_were_alone,_with_no_background_or_free_carriers,_as_a_point_charge_in_the_film's_calculated_static_permittivity_eV": 0.18, "mean_seconds_for_one_hole_on_16_vCPUs,_with_the_last_two_starting_from_r²SCAN's_orbitals": {"the start in PBEsol": 264, "r²SCAN": 370, "LAK": 546, "HSE06": 2612}, "run_times": ["r²SCAN ground state, with core levels and field gradients, in VASP, 2 runs (168 to 169 atoms): 531 to 969 s each on 16 vCPUs (AMD EPYC, Intel Xeon).", "single points with a core hole in r²SCAN, then LAK, then HSE06, in VASP, 2 runs (169 atoms): 2,889 to 4,700 s each on 16 vCPUs (AMD EPYC).", "LAK ground state, with core levels and field gradients, in VASP (169 atoms): 1,027 s on 16 vCPUs (AMD EPYC).", "HSE06 ground state, with core levels and field gradients, in VASP (169 atoms): 2,432 s on 16 vCPUs (Intel Xeon)."]}